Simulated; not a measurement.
{"formula": "C5H6FN3O3", "space_group": "P2_1/m", "property": "effective masses", "method": {"name": "r²SCAN+rVV10 without spin–orbit coupling or phonons, as the bare bands' conductivity masses, averaged over each edge's carriers at 300 K", "program": "The DFT code and BoltzTraP2 26.3.1"}, "notes": ["A carrier's mass is the harmonic mean over directions.", "The distance to the next band is the least at one k-point, among the states within 0.1 eV of the edge.", "Coordinates of k are in the reciprocal axes of the conventional cell.", "The remaining notes are on the crystal's structure and ground state.", "In a crystal of molecules, the gap in r²SCAN+rVV10 was typically 35 to 45% narrower than by G₀W₀ in our tests."], "values": {"electron_mass_mₑ": 4.4, "electron_masses_by_direction_mₑ": {"along a": 2.4, "along b": 5.1, "along c": 18}, "electron_density_of_states_mass_mₑ": 7.2, "effective_density_of_conduction_states_at_300_K_per_cm3": 4.8e+20, "conduction_bottom_at": "near k = (0, 0.33, 0)", "distance_to_the_next_conduction_band_eV": 0.0, "hole_mass_mₑ": 4.7, "hole_masses_by_direction_mₑ": {"at 4° from c": 3.2, "along b": 3.4, "at 4° from the normal to the bc plane": 35}, "hole_density_of_states_mass_mₑ": 5.0, "effective_density_of_valence_states_at_300_K_per_cm3": 2.8e+20, "valence_top_at": "zone-boundary point k = (0.5, 0, −0.5)", "distance_to_the_next_valence_band_eV": 0.17}, "structure": {"cell": {"a": 6.788, "b": 5.876, "c": 8.326, "beta": 91.46}, "sites": [["C", "2e", 0.001, 0.25, 0.0145], ["C", "2e", 0.0101, 0.25, 0.3473], ["C", "2e", 0.1792, 0.25, 0.2657], ["C", "2e", 0.4815, 0.25, 0.7646], ["C", "2e", 0.821, 0.25, 0.2662], ["H", "2e", 0.3006, 0.25, 0.0352], ["H", "2e", 0.3242, 0.25, 0.3228], ["H", "2e", 0.3381, 0.25, 0.7008], ["H", "2e", 0.6319, 0.25, 0.5531], ["H", "2e", 0.7009, 0.25, 0.034], ["H", "2e", 0.7748, 0.25, 0.7324], ["O", "2e", 0.49, 0.25, 0.9146], ["O", "2e", 0.6594, 0.25, 0.332], ["O", "2e", 0.999, 0.25, 0.8662], ["N", "2e", 0.1732, 0.25, 0.1025], ["N", "2e", 0.6393, 0.25, 0.6757], ["N", "2e", 0.8319, 0.25, 0.1012], ["F", "2e", 0.0133, 0.25, 0.5087]], "relaxed_in": "r²SCAN+rVV10", "starting_structure": "a measured one from the Crystallography Open Database"}, "ground_state": {"method": "r²SCAN+rVV10", "program": "dft", "energy_above_hull_meV_per_atom": 162, "magnetic_order": "none"}, "notes_on_the_results": {"notes": ["The remaining notes are on the crystal's structure and ground state.", "Its volume ends 6% smaller than in the measured structure from which it began. The calculation leaves out thermal and zero-point expansion."], "on_the_method": {"known_error": "We have no test on crystals of molecules or on bands as narrow as its electrons' and holes', whose masses depend strongly on the functional, and whose real carriers often hop as small polarons."}}, "run_times": {"this_property": ["r²SCAN+rVV10 single point with band energies, 6 runs (36 atoms, 36 k-points): from 7 s (bands at 1 k-point) to 20 s (bands at 320 k-points) on 16 vCPUs (AMD EPYC), summing to 88 s.", "BoltzTraP2, band interpolation and Boltzmann transport (36 atoms, 4 bands, 562 irreducible k-points): 4 s on 4 vCPUs (AMD EPYC).", "Together these used 24 vCPU-minutes."]}}